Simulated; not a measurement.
{"step": "dmap* + CH3OH* → Hdmap* + CH3O*", "abbreviations": {"Hdmap": "1-dimethylamino-2-propanol, C5H13NO", "dmap": "1-dimethylamino-2-propoxide, C5H12NO"}, "face": "Ni(111)", "about": "Part of a network of reactions for the thermal atomic layer deposition of Ni on itself. The slab was cut from the crystal at rev-vdW-DF2's lattice (a = 3.497 Å), and is 6.1 Å thick, with its lowest 50% of atoms held. It's a magnet in rev-vdW-DF2, with up to 0.7 μB on an atom, and the learned potentials that proposed its structures take no spin. In rev-vdW-DF2's tests of this slab with Cl, CO and an adatom, a finer k-mesh than the energies' moved an energy of adsorption by up to 0.01 eV (0.8%), a wider cell (where the site was the same) by 0.007 eV (0.4%), and more held layers by 0.01 eV (0.6%), where the percentages are of those energies' mean size. r²SCAN+rVV10 makes the clean slab a stronger magnet than rev-vdW-DF2 does (0.81 μB an atom against 0.65), and can stand apart on it: counted from CH₄ and H₂, it puts a C atom 0.48 eV higher, against at most 0.13 on the pure metals without spin.", "method": "Plane-wave PAW DFT in our DFT code. rev-vdW-DF2 made the structures and vibrations, from starts that learned potentials proposed, and r²SCAN+rVV10, optB88-vdW and RPBE are single points on those structures. optB88-vdW is close kin to rev-vdW-DF2, so their agreement shows little, and RPBE has no dispersion, so it binds large fragments too weakly. A star marks what is adsorbed. Each fragment is alone in its cell on a clean face, where a film that grows is crowded and rough. Energies are electronic, with no zero-point energy unless they say so. The slab is Ni64, with its lowest 32 atoms held, in a cell of 0.85 nm² by 25 Å, with a dipole correction. Its k-mesh is 2×2 shifted for structures and 3×3 shifted for energies, which are extrapolated from a Gaussian smearing of 0.2 eV. Each energy had a search for lower electronic states. rev-vdW-DF2's also tested for a magnet, and the other methods have spin only where it found one. Wavenumbers are with the slab held still, so by the reduced mass the stretch of a bond to one of its atoms is too low, by up to about half where that atom is much the lighter. Reactants and products are each at their lowest found, and apart, from runs that aren't among those timed here. Atoms count as bonded within 1.22 times the sum of their covalent radii plus 0.1 Å, and hollows of different stacking aren't told apart.", "search": "The learned potential PET-MAD began 18 scans and 40 guesses with the bonds half made, and refined the lowest, which it also tried at 24 other places. Another learned potential climbed from 32 copies of the lowest tops. DFT tried 2 of the lowest paths, and a lower one may exist. Moves between sites and conformers are taken to be faster than the step. One calculator jumped between all these structures, which is the likely cause of any warning on its trajectory's energy.", "known_errors": ["Against 15 barriers of small molecules on Ru, Rh, Ir and NiAl, derived from measurements (three are those of functionals that match molecular beams, one of them RPBE), the mean absolute error was 0.41 eV (46% of the mean size) in rev-vdW-DF2, 0.50 (55%) in r²SCAN+rVV10, 0.35 (39%) in optB88-vdW and 0.16 (18%) in RPBE. On average rev-vdW-DF2 put the 7 from the gas 0.56 eV (77%) too low, the 5 splittings on the surface 0.29 eV (31%) too low and the 3 recombinations 0.28 eV (22%) too high. In rev-vdW-DF2, 29 differences between them of over 0.2 eV (0.87 on average) were 58% off, and 86% had the right sign. So rev-vdW-DF2 missed our pass mark (0.2 eV and 25%, with differences under 50% off and 85% right in sign). RPBE met it. Trends between faces are barely tested. No measured case had a halogen, a precursor or a large ligand, or was on Mo or a silicide.", "A random 162 steps were searched again on PET-MAD alone, about three times as hard and from another seed. In rev-vdW-DF2 its top was over 0.1 eV lower (about 14% of a typical barrier) in 24, and that much higher in 11. Only 10 of the lower ones were converged saddles that lead to the products, and those were at most 0.5 eV lower.", "As a test of the program alone, VASP made r²SCAN+rVV10 single points on the same structures for 1099 steps of smaller fragments without spin. Its barriers differed from our DFT code's by a mean 0.004 eV (0.6% of their mean size), and by at most 0.03."], "outcome": "The top is a saddle that was converged on DFT's forces, with a negative curvature along its mode. DFT relaxations from its two sides gave the structures before and after it. Those could stop at 0.05 eV/Å, so either may be a shelf and no true minimum.", "top_above_the_reactants_eV": {"rev-vdW-DF2": 0.47, "r²SCAN+rVV10": 0.57, "optB88-vdW": 0.43, "RPBE": 0.54, "range": "0.14 eV, 28% of their mean size (0.14 eV without RPBE)"}, "reaction_energy_eV": {"rev-vdW-DF2": 0.25, "r²SCAN+rVV10": 0.42, "optB88-vdW": 0.25, "RPBE": 0.13, "range": "0.29 eV, 110% of their mean size (0.17 eV without RPBE)", "signs": "agree"}, "rates": {"about": "By transition-state theory, at kT/h over the highest in free energy of the top and the two sides, with no tunnelling, diffusion or count of equivalent paths. Where two fragments meet, a constant is per site, and is to be multiplied by both coverages. The adsorbate's atoms vibrate harmonically on a rigid slab, with imaginary modes and those under 50 cm⁻¹ raised to that, which understates the entropy of what is loosely bound.", "°C": [200, 300, 400], "forward": {"rev-vdW-DF2_zero_point_change_to_the_top_eV": -0.08, "rev-vdW-DF2_prefactor_over_the_top_at_300_°C_per_s": "6.4e+11", "log10_rate_constant_per_s": {"rev-vdW-DF2": [7.7, 8.4, 8.9], "r²SCAN+rVV10": [6.7, 7.5, 8.1], "optB88-vdW": [8.1, 8.7, 9.2], "RPBE": [7.0, 7.8, 8.4], "range": [1.4, 1.2, 1.1], "range_without_RPBE": [1.4, 1.2, 1.1]}}, "backward": {"rev-vdW-DF2_zero_point_change_to_the_top_eV": -0.05, "rev-vdW-DF2_prefactor_over_the_top_at_300_°C_per_s": "5.8e+11", "log10_rate_constant_per_s": {"rev-vdW-DF2": [10.0, 10.3, 10.4], "r²SCAN+rVV10": [10.7, 10.8, 10.9], "optB88-vdW": [10.3, 10.6, 10.7], "RPBE": [8.0, 8.6, 9.0], "range": [2.7, 2.2, 1.9], "range_without_RPBE": [0.7, 0.5, 0.5]}}}, "in_rev-vdW-DF2": {"apart": {"dmap*": "O to 3 Ni; N to 1 Ni", "CH3OH*": "O to 1 Ni", "Hdmap*": "N to 1 Ni", "CH3O*": "O to 3 Ni"}, "along_the_path": {"before": {"eV_against_the_top_on_the_structures_mesh": -0.08, "parting_O24–H25_Å": 1.06, "forming_O7–H25_Å": 1.39, "bonded": "O to 1 Ni (×2); N to 1 Ni"}, "top": {"eV_against_the_top_on_the_structures_mesh": 0.0, "parting_O24–H25_Å": 1.42, "forming_O7–H25_Å": 1.07, "bonded": "O to 1 Ni (×2); N to 1 Ni"}, "after": {"eV_against_the_top_on_the_structures_mesh": -0.05, "parting_O24–H25_Å": 1.66, "forming_O7–H25_Å": 1.01, "bonded": "O to 1 Ni; N to 1 Ni; O to 2 Ni"}}, "at_the_top": {"bonds_to_the_slab_Å": {"O7–Ni(s)": [1.98], "N11–Ni(s)": [2.19], "O24–Ni(s)": [1.96]}, "own_bonds_Å": {"C1–C5": 1.52, "C5–O7": 1.42, "C5–C8": 1.52, "C8–N11": 1.49, "N11–C12": 1.48, "N11–C16": 1.48, "C20–O24": 1.42}, "bader_charge_e": -0.53, "bader_charges_e": {"C1": 0.01, "C5": 0.52, "O7": -1.12, "C8": 0.28, "N11": -0.91, "C12": 0.29, "C16": 0.28, "C20": 0.49, "O24": -1.07}, "work_function_eV": {"clean": 5.33, "with_it": 3.49}, "d_band_centre_of_the_bonded_atoms_when_clean_eV": -1.46, "moment_of_the_cell_μB": {"clean": 41.45, "with_it": 41.56}, "largest_move_of_a_slab_atom_Å": 0.26, "wavenumbers_cm-1": "30i 63 65 78 102 120 131 142 159 189 206 215 228 252 298 312 318 340 357 396 433 459 486 559 805 844 895 921 981 985 999 1027 1053 1067 1076 1121 1123 1127 1148 1168 1213 1257 1296 1316 1348 1356 1373 1384 1398 1402 1411 1417 1420 1421 1425 1430 1433 1443 1448 2003 2842 2846 2854 2869 2873 2892 2899 2907 2920 2937 2972 2980 2982 3010 3035", "structure_Å": "C1 0.00 0.00 3.49; H2 -0.64 0.30 2.64; H3 -0.34 0.52 4.39; H4 -0.13 -1.08 3.64; C5 1.46 0.32 3.18; H6 2.09 -0.02 4.03; O7 1.93 -0.36 2.03; C8 1.65 1.83 3.00; H9 0.86 2.23 2.34; H10 1.51 2.29 4.00; N11 2.95 2.27 2.44; C12 4.09 1.54 3.05; H13 4.06 0.48 2.75; H14 5.03 1.98 2.68; H15 4.06 1.63 4.15; C16 3.10 3.70 2.81; H17 2.25 4.28 2.41; H18 3.14 3.81 3.91; H19 4.03 4.10 2.37; C20 3.33 -3.28 2.83; H21 4.15 -2.56 3.05; H22 2.78 -3.49 3.76; H23 3.79 -4.22 2.47; O24 2.43 -2.76 1.86; H25 2.07 -1.42 2.13; Ni(s) 1.71 -0.04 0.09; Ni(s) 2.98 2.12 0.26; Ni(s) 3.02 -2.25 0.06"}}, "run_times": ["a search for a fragment's poses with the learned potential PET-MAD (83 atoms): 732 s on 16 vCPUs (AMD EPYC).", "a search for a step's saddles with the learned potential PET-MAD (89 atoms): 1,854 s on 16 vCPUs (AMD EPYC).", "rev-vdW-DF2 search for a saddle and its ends in our DFT code, with the learned potential PET-MAD choosing the steps, 2 runs (89 atoms): 2,017 to 2,607 s each on 16 vCPUs (AMD EPYC, Intel Xeon).", "rev-vdW-DF2 relaxation of a slab in our DFT code (64 atoms): 78 s on 16 vCPUs (AMD EPYC).", "rev-vdW-DF2 single point on a slab in our DFT code, with a search for lower electronic states, 3 runs (64 to 89 atoms): 123 to 237 s each on 16 vCPUs (AMD EPYC).", "r²SCAN+rVV10 single point on a slab in our DFT code, with a search for lower electronic states, 2 runs (64 to 89 atoms): 763 to 859 s each on 16 vCPUs (AMD EPYC).", "optB88-vdW single point on a slab in our DFT code, with a search for lower electronic states, 2 runs (64 to 89 atoms): 384 to 463 s each on 16 vCPUs (Intel Xeon).", "RPBE single point on a slab in our DFT code, with a search for lower electronic states, 2 runs (64 to 89 atoms): 187 to 543 s each on 16 vCPUs (Intel Xeon).", "searches for saddles and their ends with a learned potential, and not DFT (89 atoms): 30 s on one shared H100.", "rev-vdW-DF2 force constants of an adsorbate by finite differences in our DFT code, 5 runs (89 atoms): 752 to 2,479 s each on 16 vCPUs (AMD EPYC, Intel Xeon)."]}